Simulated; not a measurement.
{"formula": "SrPd2In", "space_group": "R-3m", "property": "orbital make-up of the electronic states", "method": {"name": "r²SCAN, with Löwdin's projections of the states", "program": "our DFT code", "known_error": "In our tests on 61 crystals, our DFT code and VASP agreed within 0.05 eV on a centre and 1 point on a share nine times in ten, but another choice of orbitals often changes a share by 10 to 60% of itself, and typically moves a centre by 0.1 eV, or by 0.3 for an early metal's d and 0.7 for a metal's p."}, "notes": ["Our DFT code projects the states on free atoms' orbitals, made orthogonal by Löwdin's method, and our own script averages over energy, so counts and shares are approximate.", "A shell's centre is the mean energy of the middle 80% of its filled states, over all its element's atoms, and its marks are the means around their 10% and 90% points. Its count includes its share of the bonds, so a formally empty shell has one too.", "Energies are from the Fermi level, and states are counted down to −12 eV, or −17 for In 5s and In 5p. A shell may have gaps between its marks, so its centre is a mean and needn't be a level. Weight in a distant band can pull a mark far out, and the centre too.", "Densities of states are of both spins, and are converged to about 5%, except beside narrow peaks and in dips. Those at the Fermi level are averaged over about 0.1 eV, so beside a steep edge they take in its tail.", "The rest of the states lies in shells that aren't named, such as most elements' outer s, or in no orbital, as between the atoms. Most metals' empty p shells aren't projected on, so their neighbours' counts and shares take in part of that weight.", "The empty d shell of Sr is projected on for the shares, and not for the counts.", "The d shell of Sr is wide enough to take in part of the neighbours' states, so its weight at the Fermi level can be too high.", "These states are calculated without spin–orbit coupling, which would split In 5p."], "structure": {"cell": {"a": 4.627, "c": 15.512}, "sites": [["Sr", "3a", 0, 0, 0], ["Pd", "6c", 0, 0, 0.1985], ["In", "3b", 0, 0, 0.5]], "relaxed_in": "r²SCAN", "starting_structure": "a calculated one from the Alexandria database"}, "values": {"filled_shells": {"Pd 4d": {"electrons_per_atom": 9.5, "centre_eV": -2.85, "lower_mark_eV": -4.1, "upper_mark_eV": -1.8}, "In 5s": {"electrons_per_atom": 1.3, "centre_eV": -5.89, "lower_mark_eV": -7.2, "upper_mark_eV": -1.5}, "In 5p": {"electrons_per_atom": 2.3, "centre_eV": -2.55, "lower_mark_eV": -4.4, "upper_mark_eV": -0.4}}, "states_at_the_fermi_level_per_eV_per_atom": 0.45, "mean_states_per_eV_per_atom_in_ranges_from_the_fermi_level": {"−1.5 to 0 eV": 0.38, "−0.3 to 0 eV": 0.45, "0 to 0.3 eV": 0.47, "0 to 1.5 eV": 0.45}, "shares_at_the_fermi_level_percent": {"In 5p": 35, "Pd 4d": 22, "Sr 4d": 21, "In 5s": 3, "the rest": 19}, "states_at_the_fermi_level_per_eV_per_atom_of_its_element": {"Sr 4d": 0.37, "Pd 4d": 0.2, "In 5s": 0.058, "In 5p": 0.64}}, "ground_state": {"method": "r²SCAN", "program": "our DFT code", "energy_above_hull_meV_per_atom": 15, "magnetic_order": "none"}, "notes_on_the_results": {"notes": ["Within 1.5 eV of the Fermi level the density of states, per eV and atom and averaged over about 0.1 eV, is highest (0.50) at +1.05 eV. Within 1.5 eV of the Fermi level it is lowest (0.28) at −0.65 eV."]}, "run_times": {"this_property": ["Our DFT code, r²SCAN single point with density of states, 2 runs (4 atoms, 9×9×9 k-mesh, 17×17×17 k-mesh for the density of states): 34 to 36 s each on 4 vCPUs (AMD EPYC).", "Of these, the runs added for the analysis of the shells (methods run: r²SCAN) used 2.4 vCPU-minutes.", "Of these, the runs added for the analysis of the Fermi level (methods run: r²SCAN) used 2.3 vCPU-minutes.", "A calculation may also rest on runs that weren't added for it."]}}